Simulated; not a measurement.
{"series": "Ions by the loss of Cl from MCl(OMe)2, in the gas", "what_changes": "the central atom, M", "about": "These values are gathered from the members' own records, and the series may have further members that aren't given here. A pair of members is compared in the methods that have both. The methods disagree on it if two put it in opposite orders, each by more than any stated margin, and it's otherwise too close to tell if one is within that margin. Signs are counted likewise. A percentage is null where the mean size is within the margin. Agreement between methods doesn't show that they're right.", "quantities": [{"quantity": "the threshold at 0 K of dissociative attachment, with the electron on what is lost, in eV", "methods_and_checks": ["A threshold is the least energy that an electron has to bring for the parts at rest, with no barrier or resonance calculated, and a negative one means that the step gives out energy. Single points in PySCF, in a triple-zeta basis with diffuse functions (quadruple zeta for CCSD(T)), on ωB97X-D3(BJ) structures, with a shared spin–orbit shift and, unless the value is vertical, zero-point energy. A member may never have been made. Each ion has the lowest form that any start reached. Other isomers weren't searched for, and may lie lower. Thresholds of attachment aren't checked against measurements."], "members": [{"member": "e⁻ + TiCl(OMe)2 → Ti(OMe)2 + Cl⁻", "ωB97M-V": 1.31, "PBE0-D3(BJ)": 1.35, "r²SCAN-D4": 1.45, "B2GP-PLYP-D3(BJ)": 1.39, "CCSD(T)": 1.48}, {"member": "e⁻ + ZrCl(OMe)2 → Zr(OMe)2 + Cl⁻", "note": "The methods disagree on the spin of Zr(OMe)2: the triplet is lower in PBE0-D3(BJ) and r²SCAN-D4, by up to 0.05 eV. The relaxed Zr(OMe)2 is taken as the singlet in every method. In ωB97M-V, Zr(OMe)2 is a mixture of spins (⟨S²⟩ is 0.52, against 0.00 for a pure singlet), and no energy is corrected for that.", "ωB97M-V": 1.85, "PBE0-D3(BJ)": 1.94, "r²SCAN-D4": 1.96, "B2GP-PLYP-D3(BJ)": 2.01, "CCSD(T)": 1.9}, {"member": "e⁻ + HfCl(OMe)2 → Hf(OMe)2 + Cl⁻", "ωB97M-V": 1.43, "PBE0-D3(BJ)": 1.7, "r²SCAN-D4": 2.05, "B2GP-PLYP-D3(BJ)": 1.57, "CCSD(T)": 1.44}, {"member": "e⁻ + SiCl(OMe)2 → Si(OMe)2 + Cl⁻", "ωB97M-V": -0.99, "PBE0-D3(BJ)": -0.63, "r²SCAN-D4": -0.53, "B2GP-PLYP-D3(BJ)": -0.78, "CCSD(T)": -0.85}], "agreement": {"margin": 0.05, "all methods": {"on_each_member's_sign": {"agree": 4, "disagree": 0}, "on_each_pair's_order": {"agree": 4, "disagree": 1, "too_close_to_tell": 1}}, "PBE0-D3(BJ) against ωB97M-V": {"on_each_member's_sign": {"agree": 4, "disagree": 0}, "on_each_pair's_order": {"agree": 6, "disagree": 0}, "mean_difference": 0.19, "mean_absolute_difference_as_percent_of_the_mean_size": 13.6, "mean_absolute_difference_in_changes_between_members_as_percent_of_their_mean_size": 13.2}, "r²SCAN-D4 against ωB97M-V": {"on_each_member's_sign": {"agree": 4, "disagree": 0}, "on_each_pair's_order": {"agree": 5, "disagree": 1}, "mean_difference": 0.332, "mean_absolute_difference_as_percent_of_the_mean_size": 23.8, "mean_absolute_difference_in_changes_between_members_as_percent_of_their_mean_size": 21.4}, "B2GP-PLYP-D3(BJ) against ωB97M-V": {"on_each_member's_sign": {"agree": 4, "disagree": 0}, "on_each_pair's_order": {"agree": 6, "disagree": 0}, "mean_difference": 0.147, "mean_absolute_difference_as_percent_of_the_mean_size": 10.6, "mean_absolute_difference_in_changes_between_members_as_percent_of_their_mean_size": 4.7}, "CCSD(T) against ωB97M-V": {"on_each_member's_sign": {"agree": 4, "disagree": 0}, "on_each_pair's_order": {"agree": 5, "disagree": 0, "too_close_to_tell": 1}, "mean_difference": 0.0925, "mean_absolute_difference_as_percent_of_the_mean_size": 6.6, "mean_absolute_difference_in_changes_between_members_as_percent_of_their_mean_size": 6.6}}}, {"quantity": "the threshold at 0 K of dissociative ionisation, in eV", "methods_and_checks": ["A threshold is the least energy that an electron has to bring for the parts at rest, with no barrier or resonance calculated, and a negative one means that the step gives out energy. Single points in PySCF, in a triple-zeta basis with diffuse functions (quadruple zeta for CCSD(T)), on ωB97X-D3(BJ) structures, with a shared spin–orbit shift and, unless the value is vertical, zero-point energy. A member may never have been made. Each ion has the lowest form that any start reached. Other isomers weren't searched for, and may lie lower. The check that follows covers only the members that are marked as within it. On 16 measured thresholds of dissociative ionisation (of halomethanes, three hydrides and three carbonyls), ωB97M-V is off by a mean of 0.25 eV (2.1%), which passes the limit of 3% that was set beforehand, as do its trends."], "members": [{"member": "e⁻ + TiCl(OMe)2 → Ti(OMe)2⁺ + Cl + 2 e⁻", "ωB97M-V": 11.25, "PBE0-D3(BJ)": 11.25, "r²SCAN-D4": 11.36, "B2GP-PLYP-D3(BJ)": 11.23, "CCSD(T)": 11.37}, {"member": "e⁻ + ZrCl(OMe)2 → Zr(OMe)2⁺ + Cl + 2 e⁻", "ωB97M-V": 11.22, "PBE0-D3(BJ)": 11.15, "r²SCAN-D4": 11.18, "B2GP-PLYP-D3(BJ)": 11.18, "CCSD(T)": 11.23}, {"member": "e⁻ + HfCl(OMe)2 → Hf(OMe)2⁺ + Cl + 2 e⁻", "ωB97M-V": 11.33, "PBE0-D3(BJ)": 11.23, "r²SCAN-D4": 11.36, "B2GP-PLYP-D3(BJ)": 11.23, "CCSD(T)": 11.31}, {"member": "e⁻ + SiCl(OMe)2 → Si(OMe)2⁺ + Cl + 2 e⁻", "ωB97M-V": 11.2, "PBE0-D3(BJ)": 11.31, "r²SCAN-D4": 11.31, "B2GP-PLYP-D3(BJ)": 11.15, "CCSD(T)": 11.27}], "agreement": {"margin": 0.05, "all methods": {"on_each_member's_sign": {"agree": 4, "disagree": 0}, "on_each_pair's_order": {"agree": 0, "disagree": 3, "too_close_to_tell": 3}}, "PBE0-D3(BJ) against ωB97M-V": {"on_each_member's_sign": {"agree": 4, "disagree": 0}, "on_each_pair's_order": {"agree": 1, "disagree": 1, "too_close_to_tell": 4}, "mean_difference": -0.015, "mean_absolute_difference_as_percent_of_the_mean_size": 0.6, "mean_absolute_difference_in_changes_between_members_as_percent_of_their_mean_size": 166.7}, "r²SCAN-D4 against ωB97M-V": {"on_each_member's_sign": {"agree": 4, "disagree": 0}, "on_each_pair's_order": {"agree": 1, "disagree": 0, "too_close_to_tell": 5}, "mean_difference": 0.0525, "mean_absolute_difference_as_percent_of_the_mean_size": 0.6, "mean_absolute_difference_in_changes_between_members_as_percent_of_their_mean_size": 126.2}, "B2GP-PLYP-D3(BJ) against ωB97M-V": {"on_each_member's_sign": {"agree": 4, "disagree": 0}, "on_each_pair's_order": {"agree": 1, "disagree": 0, "too_close_to_tell": 5}, "mean_difference": -0.0525, "mean_absolute_difference_as_percent_of_the_mean_size": 0.5, "mean_absolute_difference_in_changes_between_members_as_percent_of_their_mean_size": 59.5}, "CCSD(T) against ωB97M-V": {"on_each_member's_sign": {"agree": 4, "disagree": 0}, "on_each_pair's_order": {"agree": 1, "disagree": 1, "too_close_to_tell": 4}, "mean_difference": 0.045, "mean_absolute_difference_as_percent_of_the_mean_size": 0.5, "mean_absolute_difference_in_changes_between_members_as_percent_of_their_mean_size": 114.3}}}, {"quantity": "the threshold at 0 K of dissociative attachment, with the electron on what remains, in eV", "methods_and_checks": ["A threshold is the least energy that an electron has to bring for the parts at rest, with no barrier or resonance calculated, and a negative one means that the step gives out energy. Single points in PySCF, in a triple-zeta basis with diffuse functions (quadruple zeta for CCSD(T)), on ωB97X-D3(BJ) structures, with a shared spin–orbit shift and, unless the value is vertical, zero-point energy. A member may never have been made. Each ion has the lowest form that any start reached. Other isomers weren't searched for, and may lie lower. Thresholds of attachment aren't checked against measurements."], "members": [{"member": "e⁻ + TiCl(OMe)2 → Ti(OMe)2⁻ + Cl", "note": "In the reference determinant of B2GP-PLYP-D3(BJ), Ti(OMe)2⁻ is a mixture of spins (⟨S²⟩ is 1.08, against 0.75 for a pure doublet), which makes B2GP-PLYP-D3(BJ) less sure.", "ωB97M-V": 4.32, "PBE0-D3(BJ)": 4.48, "r²SCAN-D4": 4.68, "B2GP-PLYP-D3(BJ)": 4.51, "CCSD(T)": 4.42}, {"member": "e⁻ + ZrCl(OMe)2 → Zr(OMe)2⁻ + Cl", "ωB97M-V": 4.81, "PBE0-D3(BJ)": 4.89, "r²SCAN-D4": 4.99, "B2GP-PLYP-D3(BJ)": 4.88, "CCSD(T)": 4.73}, {"member": "e⁻ + HfCl(OMe)2 → Hf(OMe)2⁻ + Cl", "ωB97M-V": 4.91, "PBE0-D3(BJ)": 4.96, "r²SCAN-D4": 5.13, "B2GP-PLYP-D3(BJ)": 4.98, "CCSD(T)": 4.84}], "agreement": {"margin": 0.05, "all methods": {"on_each_member's_sign": {"agree": 3, "disagree": 0}, "on_each_pair's_order": {"agree": 3, "disagree": 0}}, "PBE0-D3(BJ) against ωB97M-V": {"on_each_member's_sign": {"agree": 3, "disagree": 0}, "on_each_pair's_order": {"agree": 3, "disagree": 0}, "mean_difference": 0.0967, "mean_absolute_difference_as_percent_of_the_mean_size": 2.1, "mean_absolute_difference_in_changes_between_members_as_percent_of_their_mean_size": 18.6}, "r²SCAN-D4 against ωB97M-V": {"on_each_member's_sign": {"agree": 3, "disagree": 0}, "on_each_pair's_order": {"agree": 3, "disagree": 0}, "mean_difference": 0.253, "mean_absolute_difference_as_percent_of_the_mean_size": 5.4, "mean_absolute_difference_in_changes_between_members_as_percent_of_their_mean_size": 30.5}, "B2GP-PLYP-D3(BJ) against ωB97M-V": {"on_each_member's_sign": {"agree": 3, "disagree": 0}, "on_each_pair's_order": {"agree": 3, "disagree": 0}, "mean_difference": 0.11, "mean_absolute_difference_as_percent_of_the_mean_size": 2.4, "mean_absolute_difference_in_changes_between_members_as_percent_of_their_mean_size": 20.3}, "CCSD(T) against ωB97M-V": {"on_each_member's_sign": {"agree": 3, "disagree": 0}, "on_each_pair's_order": {"agree": 3, "disagree": 0}, "mean_difference": -0.0167, "mean_absolute_difference_as_percent_of_the_mean_size": 1.8, "mean_absolute_difference_in_changes_between_members_as_percent_of_their_mean_size": 30.5}}}]}